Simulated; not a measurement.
{"formula": "WO(SO4)2", "space_group": "P2_1/c", "property": "effective masses", "method": {"name": "r²SCAN+rVV10 without spin–orbit coupling or phonons, as the bare bands' conductivity masses, averaged over each edge's carriers at 300 K", "program": "The DFT code and BoltzTraP2 26.3.1"}, "notes": ["The layers lie in the bc plane.", "A carrier's mass is the harmonic mean over directions.", "The distance to the next band is the least at one k-point, among the states within 0.1 eV of the edge.", "A density-of-states mass gives the effective density of states at 300 K, and can lie under the conductivity mass where a band isn't parabolic.", "Spin–orbit coupling on its heavy atoms can change the masses markedly.", "Values are capped at 50 mₑ. A heavier mass is only rough, and the interpolation's noise can make it far too light.", "Coordinates of k are in the reciprocal axes of the conventional cell.", "The remaining notes are on the crystal's structure and ground state.", "In a wide-gap oxide of Ti, V, Nb, Ta, Mo or W, the gap in r²SCAN+rVV10 is typically 0 to 15% below the measured edge of absorption, by our tests.", "With spin–orbit coupling a gap in r²SCAN+rVV10 is usually too narrow, so it needn't be nearer the real one than the gap without."], "caution": "Some of these results are doubtful; see the notes after them.", "values": {"electron_mass_mₑ": 13, "electron_masses_by_direction_mₑ": {"at 9° from c": 9.5, "along b": 10, "at 9° from the normal to the bc plane": 41}, "electron_mass_within_layers_mₑ": 9.8, "electron_density_of_states_mass_mₑ": 11, "effective_density_of_conduction_states_at_300_K_per_cm3": 9.4e+20, "conduction_bottom_at": "near k = (0.33, 0, 0)", "distance_to_the_next_conduction_band_eV": 0.0, "hole_mass_mₑ": 27, "hole_masses_by_direction_mₑ": {"normal to the bc plane": 19, "along b": 21, "along c": "over 50"}, "hole_mass_within_layers_mₑ": 33, "hole_density_of_states_mass_mₑ": 12, "effective_density_of_valence_states_at_300_K_per_cm3": 1.1e+21, "valence_top_at": "Γ", "distance_to_the_next_valence_band_eV": 0.0}, "structure": {"cell": {"a": 7.429, "b": 11.686, "c": 8.97, "beta": 124.24}, "sites": [["W", "4e", 0.1699, 0.1476, 0.2518], ["S", "4e", 0.0477, 0.6725, 0.0868], ["S", "4e", 0.3146, 0.5255, 0.6395], ["O", "4e", 0.0295, 0.7489, 0.7127], ["O", "4e", 0.059, 0.0683, 0.3919], ["O", "4e", 0.1152, 0.2124, 0.6032], ["O", "4e", 0.1481, 0.5925, 0.484], ["O", "4e", 0.2535, 0.5203, 0.7778], ["O", "4e", 0.2592, 0.6577, 0.1283], ["O", "4e", 0.2733, 0.1023, 0.0912], ["O", "4e", 0.4043, 0.1962, 0.4315], ["O", "4e", 0.4703, 0.0621, 0.7884]], "relaxed_in": "r²SCAN+rVV10", "starting_structure": "a measured one from the Crystallography Open Database"}, "ground_state": {"method": "r²SCAN+rVV10", "program": "dft", "energy_above_hull_meV_per_atom": 0, "magnetic_order": "none"}, "notes_on_the_results": {"notes": ["Holes, whose edge lies at Γ: 19.2 mₑ normal to the bc plane, 20.8 along b and 81 along c, with a harmonic mean of 26.6. Within the layers the mass runs from 20.8 mₑ along b to 81 along c, with a harmonic mean of 33.1, or 29.3 with the heavier counted as 50. Their density-of-states mass, with all bands and valleys, is 12.3 mₑ. At the edge's own wavevector, the next band lies 0.10 eV lower. Among the states within 0.1 eV of the edge, that vertical distance falls to zero.", "The remaining notes are on the crystal's structure and ground state.", "The ground state's band edges weren't searched for again with spin–orbit coupling, so its gap with that may be too wide."], "on_the_method": {"known_error": "We have no test on bands as narrow as its electrons' and holes', whose masses depend strongly on the functional, and whose real carriers often hop as small polarons."}}, "run_times": {"this_property": ["r²SCAN+rVV10 single point with band energies, 6 runs (48 atoms, 20 k-points): from 12 s (bands at 1 k-point) to 2.0 min (bands at 320 k-points) on 16 vCPUs (AMD EPYC), summing to 6.2 min.", "BoltzTraP2, band interpolation and Boltzmann transport (48 atoms, 19 bands, 305 irreducible k-points): 9 s on 4 vCPUs (AMD EPYC).", "Together these used 1.7 vCPU-hours."]}}